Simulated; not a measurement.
{"subject": "Diffusion of N along the Σ9 (111)/(-1-15)[1-10] asymmetric tilt boundary of Cu (fcc)", "series": ["Solutes and the host's own atoms diffusing along the Σ9 (111)/(-1-15)[1-10] asymmetric tilt boundary of Cu (fcc), in which the moving element changes", "Diffusion of N along grain boundaries of Cu (fcc), in which the boundary changes", "Diffusion of N along the Σ9 (111)/(-1-15)[1-10] asymmetric tilt boundary of metals, in which the host changes"], "method": "Plane-wave PAW r²SCAN, at a cutoff of 510 eV, with no spin–orbit coupling, zero-point energy, tunnelling or entropy. The periodic cell has 216 sites and one defect, 7.6 Å from its images. Its size is fixed, as are the atoms at its second boundary, 13.3 Å away on one side and 11.8 Å on the other side. The perfect crystal's cell has 108 sites, and meshes that are about as dense. A learned potential proposed the defect's forms and the hops between them, some of several atoms at once, within about 4.5 Å of the boundary. An optimiser of ours then relaxed on r²SCAN's forces the forms that might be lowest, and the forms and saddles of the lowest routes, aiming at 0.03 eV/Å, on 3 k-points and with a Gaussian smearing of 0.25 eV. Those runs had no spin. For some lesser hop it found only a path that stays under the route's top, and no saddle. Hops in which atoms pass from site to site in a ring round the cell were left out. Each relaxed hop was traced from end to end, in steps that move no atom by more than about 1 Å, so a short one may have no points but its ends and its top. No frequencies were calculated. Each energy is a single point on 24 k-points, with a search for lower electronic states, extrapolated from a smearing of 0.15 eV. There the program solves a few k-points and interpolates to the rest, and the search's trials take a coarser mesh. The other methods are such single points on r²SCAN's deciding structures, on 24 k-points, scaled to their own volume of Cu: PBEsol (480 eV, lengths × 0.9964) and RPBE (480 eV, lengths × 1.0269). Lengths, charges and moments are r²SCAN's. A route is a chain of hops that carries N on without end, at least partly along the named direction, and its migration barrier is its highest point over that defect's lowest form. Each activation energy counts from the lowest state in its own cell, so where the boundary binds the mover it can have a higher one than the crystal and still carry more. An activation energy adds the cost of forming that defect from the lowest state of N in the same cell, with the host's atoms taken from or given to the perfect crystal. N was made to travel only as an interstitial.", "known_errors": "In random cases without a gap, a second search, twice as hard and on another potential, changed the easiest direction's value by 0.03 eV on average (2% of the mean value), and by over 0.1 eV in 4 of 32, and the other direction's by 0.02 eV on average (1% of the mean value), and by over 0.1 eV in 3 of 32. In tests, mostly of metals' grain boundaries, a new search in a cell of about twice the area changed the easiest direction's value by 0.15 eV on average (8% of the mean value), and by over 0.1 eV in 7 of 12, and the other direction's by 0.13 eV on average (6% of the mean value), and by over 0.1 eV in 3 of 11. One ordered boundary or interface at 0 K isn't a real one, which is more disordered and has many routes.", "lab_check": "This sort missed its lab check, of activation energies in metals. Differences between guests in one metal were off by 0.41 eV, or 148% of their measured size. Differences between metals' self-diffusion were off by 0.50 eV, or 54% of their measured size. Most guests' measurements are of the triple product, which includes segregation, and were compared with the route's top over the guest in the perfect crystal. The median of three of our higher-energy boundaries stood for a polycrystal. Each was taken in its easiest direction, though a real polycrystal needs the harder ones too.", "clean_boundary": {"method": "r²SCAN", "crystal": "fcc", "sigma": 9, "disorientation_deg": 38.94, "energy_J_m2": 0.731, "excess_volume_A": 0.14, "work_of_separation_J_m2": 2.71, "roomiest_hole_radius_A": 1.91, "roomiest_hole_radius_in_the_bulk_A": 1.79, "repeat_in_coincidence_cells": 2, "found_by": "A search of 11,649 trials on interatomic potentials, ranked by the learned PET-MAD, varied the grains' slide, the boundary's number of atoms and its repeat, at the crystal's composition. r²SCAN relaxed the lowest candidates, and this is the lowest of those that ended soundly, or the simplest that ties with it. Another form lies within 3% of its energy. A candidate whose thin grains transformed to their middles fell lower, so this form is metastable in this cell."}, "in_the_perfect_crystal": [{"defect": "N on a site", "searched": {"PET-MAD": {"starts": 5, "forms": 1}, "r²SCAN": {"forms": 1}}, "forms": [{"form": "A", "N": {"neighbours_A": {"Cu": [1.88, 1.89, 1.89, 1.89, 1.98]}, "next_atom_beyond_those_A": 3.03, "Voronoi_volume_A3": 9.6, "from_the_nearest_Cu_site_A": 1.63, "Bader_charge_e": -1.16}, "over_the_lowest_form_eV": {"r²SCAN": 0.0}}], "lowest_form_over_the_lowest_state_of_N_here_eV": {"r²SCAN": 0.8, "PBEsol": 0.87, "RPBE": 0.69}}, {"defect": "N as an interstitial", "searched": {"PET-MAD": {"starts": 23, "forms": 2, "paths": 8}, "r²SCAN": {"forms": 2, "paths": 1, "further_tops_looked_at": 3}}, "forms": [{"form": "A", "N": {"neighbours_A": {"Cu": [1.91, 1.91, 1.91, 1.91, 1.91, 1.92]}, "next_atom_beyond_those_A": 3.14, "Voronoi_volume_A3": 7.0, "Bader_charge_e": -1.26}, "over_the_lowest_form_eV": {"r²SCAN": 0.0}}, {"form": "B", "N": {"neighbours_A": {"Cu": [1.81, 1.81, 1.81, 1.82]}, "next_atom_beyond_those_A": 2.98, "Voronoi_volume_A3": 8.7, "Bader_charge_e": -1.09}, "over_the_lowest_form_eV": {"r²SCAN": 1.08}}], "lowest_form_over_the_lowest_state_of_N_here_eV": {"r²SCAN": 0.0, "PBEsol": 0.0, "RPBE": 0.0}, "main_hops": [{"hop": 1, "between_forms": ["A", "B"], "atoms_that_move_A": [["N", 1.55]], "N_at_the_top": {"neighbours_A": {"Cu": [1.81, 1.81, 1.81, 1.82]}, "next_atom_beyond_those_A": 2.98, "Voronoi_volume_A3": 8.7, "Bader_charge_e": -1.09}, "top": "Its higher end, as no barrier was found between the two.", "top_over_its_two_ends_eV": {"r²SCAN": [1.08, 0.0]}, "top_over_the_lowest_form_eV": {"r²SCAN": 1.08}}], "lowest_route_in_any_direction": {"hops_in_a_repeat": 2, "repeat_A": 2.53, "highest_hop": 1, "migration_barrier_eV": {"r²SCAN": 1.08, "PBEsol": 1.08, "RPBE": 0.86}}}], "at_the_boundary": [{"defect": "N on a site", "searched": {"PET-MAD": {"starts": 42, "forms": 26}, "r²SCAN": {"forms": 2}}, "forms": [{"form": "A", "N": {"height_A": 0.2, "neighbours_A": {"Cu": [1.93, 1.93, 1.93, 1.94, 1.94]}, "next_atom_beyond_those_A": 3.05, "Voronoi_volume_A3": 9.6, "from_the_nearest_Cu_site_A": 1.64, "Bader_charge_e": -1.15}, "over_the_lowest_form_eV": {"r²SCAN": 0.0}}], "lowest_form_over_the_lowest_state_of_N_here_eV": {"r²SCAN": 0.49, "PBEsol": 0.55, "RPBE": 0.42}}, {"defect": "N as an interstitial", "searched": {"PET-MAD": {"starts": 158, "forms": 60, "paths": 258}, "r²SCAN": {"forms": 14, "paths": 9, "further_tops_looked_at": 16}}, "forms": [{"form": "A", "N": {"height_A": 0.22, "neighbours_A": {"Cu": [1.9, 1.92, 1.99, 1.99, 2.01, 2.01]}, "next_atom_beyond_those_A": 3.08, "Voronoi_volume_A3": 7.9, "Bader_charge_e": -1.22}, "over_the_lowest_form_eV": {"r²SCAN": 0.0}}, {"form": "B", "N": {"height_A": 2.23, "neighbours_A": {"Cu": [1.91, 1.92, 1.98, 1.98, 2.02, 2.03]}, "next_atom_beyond_those_A": 2.84, "Voronoi_volume_A3": 7.9, "Bader_charge_e": -1.23}, "over_the_lowest_form_eV": {"r²SCAN": 0.03}}, {"form": "C", "N": {"height_A": 0.21, "neighbours_A": {"Cu": [2.0, 2.0, 2.0, 2.0, 2.02, 2.02, 2.28, 2.5]}, "next_atom_beyond_those_A": 2.88, "Voronoi_volume_A3": 7.5, "Bader_charge_e": -1.24}, "over_the_lowest_form_eV": {"r²SCAN": 0.05}}, {"form": "D", "N": {"height_A": 0.25, "neighbours_A": {"Cu": [1.92, 1.92, 1.92, 1.92, 1.96, 2.23]}, "next_atom_beyond_those_A": 3.0, "Voronoi_volume_A3": 8.0, "Bader_charge_e": -1.21}, "over_the_lowest_form_eV": {"r²SCAN": 0.06}}, {"form": "E", "N": {"height_A": 0.31, "neighbours_A": {"Cu": [1.9, 1.9, 1.98, 1.98, 2.05, 2.06]}, "next_atom_beyond_those_A": 2.67, "Voronoi_volume_A3": 7.9, "Bader_charge_e": -1.22}, "over_the_lowest_form_eV": {"r²SCAN": 0.09}}, {"form": "F", "N": {"height_A": 2.38, "neighbours_A": {"Cu": [1.9, 1.9, 1.9, 1.9, 1.95, 2.05]}, "next_atom_beyond_those_A": 3.03, "Voronoi_volume_A3": 7.3, "Bader_charge_e": -1.25}, "over_the_lowest_form_eV": {"r²SCAN": 0.16}}, {"form": "G", "N": {"height_A": 2.37, "neighbours_A": {"Cu": [1.9, 1.92, 1.97, 1.97, 1.99, 2.0]}, "next_atom_beyond_those_A": 2.94, "Voronoi_volume_A3": 7.6, "Bader_charge_e": -1.23}, "over_the_lowest_form_eV": {"r²SCAN": 0.18}}, {"form": "H", "N": {"height_A": 2.46, "neighbours_A": {"Cu": [1.91, 1.91, 1.92, 1.92, 1.93, 1.94]}, "next_atom_beyond_those_A": 3.13, "Voronoi_volume_A3": 7.2, "Bader_charge_e": -1.25}, "over_the_lowest_form_eV": {"r²SCAN": 0.35}}, {"form": "I", "N": {"height_A": 0.6, "neighbours_A": {"Cu": [1.9, 1.9, 1.9, 1.9, 1.92, 1.93]}, "next_atom_beyond_those_A": 3.01, "Voronoi_volume_A3": 7.0, "Bader_charge_e": -1.25}, "over_the_lowest_form_eV": {"r²SCAN": 0.43}}], "lowest_form_over_the_lowest_state_of_N_here_eV": {"r²SCAN": 0.0, "PBEsol": 0.0, "RPBE": 0.0}, "main_hops": [{"hop": 1, "between_forms": ["B", "B"], "atoms_that_move_A": [["N", 2.51]], "N_at_the_top": {"height_A": 2.17, "neighbours_A": {"Cu": [1.89, 1.91, 1.96, 1.98]}, "next_atom_beyond_those_A": 2.29, "Voronoi_volume_A3": 8.4, "Bader_charge_e": -1.18}, "top_over_its_two_ends_eV": {"r²SCAN": [0.25, 0.25]}, "top_over_the_lowest_form_eV": {"r²SCAN": 0.27}}, {"hop": 2, "between_forms": ["G", "D"], "atoms_that_move_A": [["N", 2.13]], "N_at_the_top": {"height_A": 1.07, "neighbours_A": {"Cu": [1.82, 1.83, 1.92, 1.98, 2.13]}, "next_atom_beyond_those_A": 2.51, "Voronoi_volume_A3": 8.3, "Bader_charge_e": -1.18}, "top_over_its_two_ends_eV": {"r²SCAN": [0.77, 0.89]}, "top_over_the_lowest_form_eV": {"r²SCAN": 0.95}}, {"hop": 3, "between_forms": ["I", "H"], "atoms_that_move_A": [["N", 1.87]], "N_at_the_top": {"height_A": 1.45, "neighbours_A": {"Cu": [1.83, 1.84, 1.92, 2.02]}, "next_atom_beyond_those_A": 2.3, "Voronoi_volume_A3": 8.1, "Bader_charge_e": -1.16}, "top_over_its_two_ends_eV": {"r²SCAN": [0.78, 0.86]}, "top_over_the_lowest_form_eV": {"r²SCAN": 1.21}}, {"hop": 4, "between_forms": ["H", "F"], "atoms_that_move_A": [["N", 2.71]], "N_at_the_top": {"height_A": 2.51, "neighbours_A": {"Cu": [1.81, 1.81, 1.95, 2.04, 2.07]}, "next_atom_beyond_those_A": 2.36, "Voronoi_volume_A3": 7.9, "Bader_charge_e": -1.19}, "top_over_its_two_ends_eV": {"r²SCAN": [0.92, 1.12]}, "top_over_the_lowest_form_eV": {"r²SCAN": 1.27}}, {"hop": 5, "between_forms": ["C", "E"], "atoms_that_move_A": [["N", 3.12]], "N_at_the_top": {"height_A": 0.58, "neighbours_A": {"Cu": [1.78, 1.79, 1.98, 1.99, 2.02]}, "next_atom_beyond_those_A": 2.47, "Voronoi_volume_A3": 8.0, "Bader_charge_e": -1.19}, "top_over_its_two_ends_eV": {"r²SCAN": [1.53, 1.48]}, "top_over_the_lowest_form_eV": {"r²SCAN": 1.58}}], "lowest_route_along_[1-10]": {"hops_in_a_repeat": 1, "repeat_A": {"[1-10]": 2.53, "[11-2]": 0.0}, "highest_hop": 1, "migration_barrier_eV": {"r²SCAN": 0.27, "PBEsol": 0.26, "RPBE": 0.25}}, "lowest_route_along_[11-2]": {"hops_in_a_repeat": 9, "repeat_A": {"[1-10]": 5.06, "[11-2]": 13.14}, "highest_hop": 5, "migration_barrier_eV": {"r²SCAN": 1.58, "PBEsol": 1.63, "RPBE": 1.33}}}], "result": {"in the perfect crystal": {"carried_in_r²SCAN_by": "N as an interstitial", "activation_energy_eV": {"r²SCAN": 1.08, "PBEsol": 1.08, "RPBE": 0.86}}, "along [1-10]": {"carried_in_r²SCAN_by": "N as an interstitial", "activation_energy_eV": {"r²SCAN": 0.27, "PBEsol": 0.26, "RPBE": 0.25}}, "along [11-2]": {"carried_in_r²SCAN_by": "N as an interstitial", "activation_energy_eV": {"r²SCAN": 1.58, "PBEsol": 1.63, "RPBE": 1.33}}, "segregation_energy_eV_negative_if_bound": {"r²SCAN": -0.51, "PBEsol": -0.5, "RPBE": -0.39}, "easiest_top_over_the_lowest_state_in_the_perfect_crystal_eV": {"r²SCAN": -0.23, "PBEsol": -0.24, "RPBE": -0.13}, "easiest_direction_less_the_perfect_crystal_eV": {"r²SCAN": -0.8, "PBEsol": -0.82, "RPBE": -0.61}, "agreement": "The methods agree on the sign. In r²SCAN, PBEsol and RPBE the activation energy is lower along the boundary. They span 0.21 eV, or 26% of the largest.", "with_the_segregation_energy_counted": {"about": "That difference plus the segregation energy is the change in the activation energy of the flux of N, while it's dilute and in equilibrium with the perfect crystal. A strongly bound one soon fills its sites, and then gains less.", "easiest_direction_less_the_perfect_crystal_eV": {"r²SCAN": -1.31, "PBEsol": -1.32, "RPBE": -0.99}, "agreement": "The methods agree on the sign. In r²SCAN, PBEsol and RPBE that flux has a lower activation energy along the boundary. They span 0.33 eV, or 25% of the largest."}, "log10_rates": {"about": "The common logarithm of (kT/h) exp(−E/kT), per second, with that activation energy as E. The prefactor is assumed, and entropies and correlation are left out, so it may be off by a few powers of ten.", "at_100_C": {"easiest direction": {"r²SCAN": 9.2, "PBEsol": 9.4, "RPBE": 9.5, "spread": 0.3}, "perfect crystal": {"r²SCAN": -1.7, "PBEsol": -1.7, "RPBE": 1.3, "spread": 3.0}}, "at_400_C": {"easiest direction": {"r²SCAN": 11.1, "PBEsol": 11.2, "RPBE": 11.3, "spread": 0.2}, "perfect crystal": {"r²SCAN": 5.1, "PBEsol": 5.1, "RPBE": 6.7, "spread": 1.6}}}}, "structures": {"of": "N as an interstitial, at the boundary, relaxed in r²SCAN", "cell_A": [[7.5851, 0.0, 0.0], [0.0, 13.1378, 0.0], [0.0, 6.1468, 25.0538]], "boundary_at_z_A": 12.53, "symbols": "Cu Cu Cu Cu Cu Cu Cu Cu Cu Cu Cu Cu Cu Cu Cu Cu Cu Cu Cu Cu Cu Cu Cu Cu Cu Cu Cu Cu Cu Cu Cu Cu Cu Cu Cu Cu Cu Cu Cu Cu Cu Cu Cu Cu Cu Cu Cu Cu Cu Cu Cu Cu Cu Cu Cu Cu Cu Cu Cu Cu Cu Cu Cu Cu Cu Cu Cu Cu Cu Cu Cu Cu Cu Cu Cu Cu Cu Cu Cu Cu Cu Cu Cu Cu Cu Cu Cu Cu Cu Cu Cu Cu Cu Cu Cu Cu Cu Cu Cu Cu Cu Cu Cu Cu Cu Cu Cu Cu Cu Cu Cu Cu Cu Cu Cu Cu Cu Cu Cu Cu Cu Cu Cu Cu Cu Cu Cu Cu Cu Cu Cu Cu Cu Cu Cu Cu Cu Cu Cu Cu Cu Cu Cu Cu Cu Cu Cu Cu Cu Cu Cu Cu Cu Cu Cu Cu Cu Cu Cu Cu Cu Cu Cu Cu Cu Cu Cu Cu Cu Cu Cu Cu Cu Cu Cu Cu Cu Cu Cu Cu Cu Cu Cu Cu Cu Cu Cu Cu Cu Cu Cu Cu Cu Cu Cu Cu Cu Cu Cu Cu Cu Cu Cu Cu Cu Cu Cu Cu Cu Cu Cu Cu Cu Cu Cu Cu N", "lowest_form_A": [[1.9, 10.55, 0.31], [0.63, 3.9, 0.61], [0.63, 8.4, 0.72], [0.63, 12.74, 0.75], [1.9, 6.12, 0.78], [1.9, 1.79, 0.84], [0.63, 15.67, 23.06], [1.9, 9.43, 23.23], [0.63, 18.06, 23.55], [0.63, 11.55, 23.76], [1.9, 13.73, 23.87], [0.63, 7.41, 23.9], [4.42, 10.55, 0.31], [3.16, 3.9, 0.61], [3.16, 8.4, 0.72], [3.16, 12.74, 0.75], [4.42, 6.12, 0.78], [4.42, 1.79, 0.84], [3.16, 15.67, 23.06], [4.42, 9.43, 23.23], [3.16, 18.06, 23.55], [3.16, 11.55, 23.76], [4.42, 13.73, 23.87], [3.16, 7.41, 23.9], [6.95, 10.55, 0.31], [5.69, 3.9, 0.61], [5.69, 8.4, 0.72], [5.69, 12.74, 0.75], [6.95, 6.12, 0.78], [6.95, 1.79, 0.84], [5.69, 15.67, 23.06], [6.95, 9.43, 23.23], [5.69, 18.06, 23.55], [5.69, 11.55, 23.76], [6.95, 13.73, 23.87], [5.69, 7.41, 23.9], [0.63, 9.89, 2.62], [1.9, 12.02, 2.74], [1.9, 7.65, 2.76], [1.9, 3.28, 2.79], [0.64, 5.43, 2.8], [0.63, 1.07, 2.83], [1.9, 9.13, 4.74], [0.64, 11.3, 4.78], [0.64, 6.92, 4.81], [1.9, 13.48, 4.84], [0.64, 2.54, 4.86], [1.9, 4.72, 4.87], [0.64, 8.38, 6.82], [1.9, 10.56, 6.84], [0.64, 12.75, 6.86], [1.9, 6.19, 6.89], [1.9, 1.81, 6.92], [0.64, 3.98, 6.94], [1.91, 12.01, 8.87], [1.91, 7.67, 8.9], [0.64, 9.81, 8.91], [0.64, 5.46, 8.94], [0.64, 14.21, 8.96], [1.92, 3.23, 9.03], [0.65, 11.29, 10.88], [0.64, 7.03, 10.92], [1.92, 13.44, 10.95], [1.94, 4.71, 11.0], [1.92, 9.2, 11.08], [0.65, 15.52, 11.16], [1.91, 11.86, 12.87], [0.64, 5.71, 12.93], [1.91, 7.78, 13.03], [1.93, 14.35, 13.2], [0.64, 9.89, 13.6], [1.94, 3.63, 13.78], [0.64, 12.76, 14.72], [1.91, 6.15, 14.91], [0.64, 15.13, 15.28], [1.91, 8.54, 15.35], [1.91, 10.92, 15.78], [0.64, 4.35, 15.98], [1.91, 13.44, 16.72], [0.64, 6.9, 16.87], [0.64, 9.3, 17.37], [1.9, 15.84, 17.36], [0.64, 11.67, 17.91], [1.9, 5.12, 18.02], [0.64, 14.17, 18.77], [1.91, 7.63, 18.9], [0.64, 16.59, 19.42], [1.9, 10.01, 19.43], [1.9, 12.4, 19.95], [0.63, 5.84, 20.06], [1.9, 14.95, 20.83], [0.64, 8.39, 21.03], [0.63, 10.78, 21.46], [1.9, 17.28, 21.51], [0.64, 13.17, 21.9], [1.9, 6.53, 22.05], [3.16, 9.89, 2.63], [4.43, 12.02, 2.74], [4.43, 7.66, 2.76], [4.43, 3.28, 2.79], [3.16, 5.43, 2.8], [3.16, 1.07, 2.84], [4.43, 9.13, 4.75], [3.17, 11.3, 4.78], [3.17, 6.92, 4.82], [4.43, 13.48, 4.85], [3.17, 2.54, 4.86], [4.43, 4.72, 4.87], [3.17, 8.38, 6.83], [4.43, 10.57, 6.84], [3.17, 12.76, 6.87], [4.43, 6.18, 6.9], [4.43, 1.81, 6.93], [3.17, 3.98, 6.95], [4.44, 12.03, 8.88], [4.43, 7.67, 8.9], [3.17, 9.82, 8.91], [3.16, 5.45, 8.97], [3.17, 14.22, 8.97], [4.43, 3.23, 9.07], [3.18, 11.29, 10.89], [3.17, 6.99, 10.94], [4.44, 13.46, 10.96], [4.44, 4.7, 11.02], [4.44, 9.19, 11.08], [3.2, 15.64, 11.3], [4.44, 11.87, 12.88], [3.19, 5.6, 12.93], [4.43, 7.76, 13.03], [4.44, 14.38, 13.2], [3.18, 9.88, 13.58], [4.43, 3.63, 13.72], [3.18, 12.76, 14.72], [4.43, 6.13, 14.91], [3.17, 15.14, 15.26], [4.44, 8.53, 15.34], [4.43, 10.92, 15.77], [3.17, 4.34, 15.95], [4.43, 13.45, 16.72], [3.17, 6.9, 16.86], [3.17, 9.3, 17.38], [4.43, 15.84, 17.37], [3.17, 11.67, 17.91], [4.43, 5.12, 18.01], [3.17, 14.17, 18.76], [4.43, 7.64, 18.91], [3.16, 16.59, 19.42], [4.43, 10.01, 19.44], [4.43, 12.4, 19.95], [3.16, 5.84, 20.06], [4.43, 14.95, 20.83], [3.16, 8.39, 21.04], [3.16, 10.78, 21.46], [4.42, 17.28, 21.51], [3.16, 13.17, 21.9], [4.42, 6.53, 22.05], [5.69, 9.89, 2.63], [6.95, 12.02, 2.74], [6.95, 7.65, 2.76], [6.96, 3.28, 2.79], [5.69, 5.43, 2.8], [5.69, 1.07, 2.84], [6.96, 9.13, 4.74], [5.69, 11.3, 4.78], [5.69, 6.92, 4.82], [6.96, 13.48, 4.84], [5.69, 2.54, 4.86], [6.96, 4.72, 4.87], [5.7, 8.38, 6.83], [6.96, 10.56, 6.84], [5.7, 12.76, 6.87], [6.96, 6.19, 6.89], [6.96, 1.81, 6.92], [5.69, 3.98, 6.95], [6.96, 12.01, 8.87], [6.96, 7.67, 8.9], [5.7, 9.82, 8.91], [5.71, 5.45, 8.97], [5.7, 14.22, 8.97], [6.96, 3.23, 9.03], [5.7, 11.29, 10.89], [5.7, 6.99, 10.94], [6.95, 13.44, 10.95], [6.94, 4.71, 11.0], [6.96, 9.2, 11.08], [5.67, 15.63, 11.3], [6.96, 11.86, 12.87], [5.68, 5.6, 12.92], [6.96, 7.78, 13.04], [6.96, 14.35, 13.2], [5.7, 9.88, 13.58], [6.93, 3.63, 13.79], [5.7, 12.76, 14.72], [6.95, 6.15, 14.92], [5.7, 15.14, 15.27], [6.96, 8.54, 15.35], [6.96, 10.92, 15.78], [5.7, 4.34, 15.95], [6.96, 13.44, 16.72], [5.69, 6.9, 16.87], [5.7, 9.3, 17.37], [6.96, 15.84, 17.36], [5.69, 11.67, 17.91], [6.95, 5.12, 18.02], [5.7, 14.17, 18.76], [6.96, 7.63, 18.9], [5.69, 16.59, 19.42], [6.96, 10.01, 19.43], [6.96, 12.4, 19.95], [5.69, 5.84, 20.06], [6.96, 14.95, 20.83], [5.69, 8.39, 21.04], [5.69, 10.78, 21.46], [6.96, 17.28, 21.51], [5.69, 13.18, 21.9], [6.95, 6.53, 22.05], [0.64, 3.9, 12.3]], "top_of_the_easiest_route_A": [[1.9, 10.55, 0.31], [0.63, 3.9, 0.61], [0.63, 8.4, 0.72], [0.63, 12.74, 0.75], [1.9, 6.12, 0.78], [1.9, 1.79, 0.84], [0.63, 15.67, 23.06], [1.9, 9.43, 23.23], [0.63, 18.06, 23.55], [0.63, 11.55, 23.76], [1.9, 13.73, 23.87], [0.63, 7.41, 23.9], [4.42, 10.55, 0.31], [3.16, 3.9, 0.61], [3.16, 8.4, 0.72], [3.16, 12.74, 0.75], [4.42, 6.12, 0.78], [4.42, 1.79, 0.84], [3.16, 15.67, 23.06], [4.42, 9.43, 23.23], [3.16, 18.06, 23.55], [3.16, 11.55, 23.76], [4.42, 13.73, 23.87], [3.16, 7.41, 23.9], [6.95, 10.55, 0.31], [5.69, 3.9, 0.61], [5.69, 8.4, 0.72], [5.69, 12.74, 0.75], [6.95, 6.12, 0.78], [6.95, 1.79, 0.84], [5.69, 15.67, 23.06], [6.95, 9.43, 23.23], [5.69, 18.06, 23.55], [5.69, 11.55, 23.76], [6.95, 13.73, 23.87], [5.69, 7.41, 23.9], [0.64, 9.89, 2.63], [1.9, 12.02, 2.73], [1.9, 7.66, 2.76], [1.91, 3.29, 2.78], [0.64, 5.44, 2.8], [0.64, 1.08, 2.83], [1.91, 9.14, 4.75], [0.65, 11.3, 4.78], [0.65, 6.94, 4.81], [1.91, 13.49, 4.82], [0.65, 2.56, 4.85], [1.92, 4.73, 4.88], [0.65, 8.41, 6.83], [1.92, 10.56, 6.85], [0.66, 12.77, 6.84], [1.92, 6.22, 6.87], [1.93, 1.83, 6.88], [0.68, 3.99, 6.97], [1.93, 12.05, 8.85], [1.91, 7.72, 8.91], [0.65, 9.86, 8.96], [0.65, 5.5, 8.91], [0.68, 14.23, 8.91], [1.95, 3.22, 9.13], [0.69, 11.45, 10.87], [0.64, 7.1, 10.94], [2.0, 13.72, 10.97], [1.87, 4.87, 10.92], [1.93, 9.31, 11.16], [0.59, 15.88, 11.59], [1.92, 11.92, 12.86], [0.62, 5.53, 12.88], [1.9, 7.72, 13.02], [1.84, 14.38, 13.3], [0.65, 9.88, 13.57], [1.86, 3.65, 13.92], [0.63, 12.73, 14.75], [1.88, 6.1, 14.87], [0.6, 15.12, 15.34], [1.9, 8.5, 15.33], [1.89, 10.88, 15.78], [0.62, 4.34, 16.02], [1.89, 13.42, 16.75], [0.63, 6.87, 16.84], [0.63, 9.27, 17.36], [1.88, 15.82, 17.4], [0.62, 11.64, 17.91], [1.89, 5.12, 18.06], [0.63, 14.15, 18.79], [1.9, 7.61, 18.88], [0.63, 16.58, 19.44], [1.89, 9.98, 19.43], [1.89, 12.38, 19.95], [0.63, 5.85, 20.08], [1.89, 14.94, 20.85], [0.63, 8.38, 21.02], [0.62, 10.76, 21.46], [1.89, 17.28, 21.52], [0.63, 13.16, 21.9], [1.89, 6.53, 22.06], [3.17, 9.89, 2.62], [4.43, 12.02, 2.73], [4.43, 7.66, 2.76], [4.44, 3.29, 2.78], [3.17, 5.44, 2.8], [3.17, 1.07, 2.82], [4.44, 9.14, 4.74], [3.18, 11.3, 4.77], [3.18, 6.93, 4.81], [4.44, 13.49, 4.82], [3.18, 2.56, 4.84], [4.45, 4.73, 4.87], [3.18, 8.4, 6.83], [4.45, 10.56, 6.84], [3.19, 12.75, 6.82], [4.45, 6.22, 6.87], [4.48, 1.83, 6.86], [3.2, 3.99, 6.95], [4.47, 12.03, 8.85], [4.44, 7.71, 8.9], [3.19, 9.85, 8.95], [3.17, 5.52, 8.9], [3.21, 14.15, 8.8], [4.51, 3.27, 9.06], [3.2, 11.42, 10.86], [3.17, 7.09, 10.94], [4.54, 13.57, 11.0], [4.43, 4.88, 10.92], [4.46, 9.31, 11.16], [3.09, 16.08, 11.91], [4.45, 11.88, 12.87], [3.14, 5.5, 12.88], [4.42, 7.72, 13.02], [4.4, 14.37, 13.31], [3.17, 9.88, 13.57], [4.43, 3.65, 13.91], [3.16, 12.73, 14.75], [4.41, 6.09, 14.87], [3.14, 15.13, 15.34], [4.43, 8.49, 15.33], [4.42, 10.88, 15.78], [3.15, 4.35, 16.04], [4.42, 13.42, 16.75], [3.16, 6.87, 16.84], [3.16, 9.27, 17.36], [4.41, 15.82, 17.41], [3.15, 11.64, 17.91], [4.42, 5.12, 18.06], [3.15, 14.15, 18.79], [4.42, 7.61, 18.88], [3.16, 16.58, 19.44], [4.42, 9.98, 19.43], [4.42, 12.38, 19.95], [3.16, 5.84, 20.08], [4.42, 14.94, 20.85], [3.16, 8.38, 21.02], [3.15, 10.76, 21.46], [4.42, 17.28, 21.52], [3.16, 13.16, 21.9], [4.42, 6.53, 22.06], [5.7, 9.89, 2.63], [6.96, 12.02, 2.74], [6.96, 7.66, 2.76], [6.97, 3.29, 2.78], [5.7, 5.44, 2.8], [5.7, 1.07, 2.82], [6.97, 9.14, 4.75], [5.7, 11.3, 4.78], [5.71, 6.93, 4.81], [6.97, 13.5, 4.83], [5.72, 2.56, 4.84], [6.98, 4.73, 4.88], [5.71, 8.4, 6.83], [6.97, 10.57, 6.86], [5.71, 12.77, 6.84], [6.98, 6.22, 6.87], [6.99, 1.83, 6.9], [5.73, 4.0, 6.96], [6.99, 12.06, 8.87], [6.98, 7.71, 8.9], [5.72, 9.85, 8.96], [5.71, 5.51, 8.91], [5.77, 14.22, 8.91], [7.03, 3.23, 9.12], [5.74, 11.42, 10.87], [5.71, 7.09, 10.94], [7.06, 13.64, 10.97], [6.94, 4.82, 10.94], [6.99, 9.32, 11.17], [5.67, 15.85, 11.54], [6.97, 11.89, 12.87], [5.67, 5.52, 12.87], [6.95, 7.72, 13.02], [6.91, 14.37, 13.26], [5.7, 9.86, 13.58], [6.93, 3.62, 13.82], [5.69, 12.73, 14.75], [6.94, 6.08, 14.86], [5.68, 15.12, 15.34], [6.96, 8.49, 15.33], [6.95, 10.88, 15.78], [5.68, 4.34, 16.02], [6.94, 13.42, 16.75], [5.69, 6.87, 16.83], [5.69, 9.26, 17.36], [6.94, 15.82, 17.42], [5.68, 11.64, 17.91], [6.95, 5.12, 18.06], [5.68, 14.15, 18.79], [6.95, 7.61, 18.88], [5.68, 16.58, 19.44], [6.95, 9.98, 19.43], [6.94, 12.38, 19.95], [5.69, 5.85, 20.08], [6.95, 14.94, 20.85], [5.69, 8.38, 21.02], [5.68, 10.76, 21.46], [6.95, 17.28, 21.52], [5.69, 13.16, 21.9], [6.95, 6.53, 22.06], [3.65, 2.04, 10.35]]}, "run_times": ["search for forms and paths on the learned potential PET-MAD, 15 runs (108 to 217 atoms): 2 to 1,350 s each on 8 vCPUs (AMD EPYC, AMD EPYC 9755, Intel Xeon).", "search for forms and paths on the learned potential PET-MAD (217 atoms): 11,243 s on 16 vCPUs (AMD EPYC 9755).", "force constants on the learned potential PET-MAD, from which DFT's optimiser starts, 10 runs (216 to 217 atoms): 144 to 415 s each on 8 vCPUs (AMD EPYC 9755).", "r²SCAN relaxations of forms, paths and saddles in the DFT code, 14 runs (216 to 217 atoms): 20 to 137 s each on one H100.", "r²SCAN single point, with a search for lower electronic states, in the DFT code, 19 runs (108 to 217 atoms): 39 to 96 s each on one H100.", "PBEsol stresses of the perfect crystal, for its lattice, in the DFT code (1 atoms): 4 s on 16 vCPUs (AMD EPYC).", "PBEsol single point, with a search for lower electronic states, in the DFT code, 10 runs (108 to 217 atoms): 23 to 40 s each on one H100.", "RPBE stresses of the perfect crystal, for its lattice, in the DFT code (1 atoms): 5 s on 16 vCPUs (AMD EPYC).", "RPBE single point, with a search for lower electronic states, in the DFT code, 10 runs (108 to 217 atoms): 25 to 51 s each on one H100.", "r²SCAN single point, with a search for lower electronic states, in the DFT code (216 atoms): 646 s on 32 vCPUs (AMD EPYC).", "r²SCAN relaxations of forms, paths and saddles in the DFT code, 5 runs (108 to 109 atoms): 190 to 2,265 s each on 8 vCPUs (AMD EPYC 9755).", "r²SCAN single point, with a search for lower electronic states, in the DFT code (108 atoms): 481 s on 16 vCPUs (AMD EPYC)."]}